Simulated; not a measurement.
{"formula": "LiOH", "space_group": "P4/nmm", "property": "relaxed structure and ground state", "method": {"name": "RPBE", "program": "dft", "in_general": "The crystal is relaxed with density functional theory in a plane-wave PAW code, using RPBE, a GGA functional, with spin. DFT starts from a learned potential's guess (PET-MAD or PET-OMat) where that lies near the starting structure, and from the starting structure too where the guess goes far. A few collinear magnetic orders are tried wherever a moment survives, and the relaxation keeps the starting symmetry unless such an order lowers it. All this is at 0 K, for perfectly ordered crystals, without zero-point energy, spin–orbit coupling, a Hubbard U or long-range dispersion forces."}, "caution": "Some of these results are doubtful; see the notes after them.", "structure": {"origin_choice": 2, "cell": {"a": 3.653, "c": 5.358}, "sites": [["Li", "2a", 0.75, 0.25, 0], ["O", "2c", 0.25, 0.25, 0.157], ["H", "2c", 0.25, 0.25, 0.3375]], "relaxed_in": "RPBE", "starting_structure": "a measured one from the Crystallography Open Database", "before_relaxation": {"space_group": "P4/nmm", "origin_choice": 2, "cell": {"a": 3.546, "c": 4.334}, "sites": [["Li", "2a", 0.75, 0.25, 0], ["O", "2c", 0.25, 0.25, 0.1941], ["H", "2c", 0.25, 0.25, 0.4072]]}}, "values": {"volume_Å3_per_atom": 11.92, "density_g_per_cm3": 1.11, "formation_energy_eV_per_atom": -1.469, "band_gap_eV": 3.84, "least_direct_gap_eV": 3.84, "magnetic_order": "none"}, "measured": ["Measured at an unlisted temperature: a = 3.546 Å and c = 4.334 Å (Wyckoff, Crystal Structures, volume 1, 1963; COD 9008958). The relaxed volume is 31.2% larger. In the measured cell, the relaxed fractional coordinates put every atom but H within 0.17 Å of its measured place, and every H within 0.31 Å. A measured place of H is often rough, above all where it was found with X-rays, which hardly see H and put it too near the atom that it is bonded to. One Li atom's 4 nearest O in the measured crystal lie at a mean of 1.96 Å, and in the relaxed one the same atoms lie at a mean of 2.01 Å. Either the calculation or the measurement may be at fault, since published coordinates are often much less sure than the cell."], "notes_on_the_results": {"notes": ["Relaxed LiOH: space group P4/nmm, 6 atoms in the primitive cell, 11.92 Å³ per atom, 1.11 g/cm³", "Neighbours: Li has 4 O at 2.01 Å [LiO₄, with angles of 100 and 131°]. O has 1 H at 0.97 Å and 4 Li at 2.01 Å. H has 1 O at 0.97 Å. The shortest Li–Li distance is 2.58 Å.", "The strongest bonds, judged by their lengths, form layers, and the shortest contact between those is H–H at 3.12 Å.", "DFT ends in this structure from a learned potential's guess, which lay near the starting structure.", "Formation energy: −1.469 eV per atom, from bcc Li (space group Im-3m), O₂ molecules and H₂ molecules.", "Magnetism: no moments survive from a start with parallel spins.", "Band gap (RPBE): 3.84 eV, direct, at Γ."], "on_the_method": {"caveats": ["Its layers, chains or molecules are all but unbound in this functional, so its volume probably depends on where the relaxation stopped."]}}, "run_times": {"this_calculation": ["RPBE single point (6 atoms, 192 k-points, spin-polarised): 3 s on 4 vCPUs (AMD EPYC).", "RPBE relaxation, 3 runs (6 atoms): from 2 s (150 k-points, 2 steps) to 18 s (192 k-points, 14 steps) on 4 vCPUs, summing to 23 s.", "RPBE single point with band energies, 2 runs (6 atoms, 150 k-points): 2 s (bands at 97 k-points) and 2 s (bands at 3 k-points) on 4 vCPUs (AMD EPYC).", "Together these used 2.0 vCPU-minutes."]}}